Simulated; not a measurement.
{"series": "Core-level shifts of the host's atoms around a guest on a site of As next to Si on a site of Ga in zinc-blende GaAs", "what_changes": "the guest and the charge, and with them at times the shape or the kind of site", "about": "These values are gathered from the members' own records, and the series may have further members that aren't given here. A pair of members is compared in the methods that have both. The methods disagree on it if two put it in opposite orders, each by more than any stated margin, and it's otherwise too close to tell if one is within that margin. Signs are counted likewise. A percentage is null where the mean size is within the margin. Agreement between methods doesn't show that they're right.", "quantities": [{"quantity": "the Ga 2p shift of the defect's own Ga, or else of the one whose bonds it changes most, or if our count of bonds finds none, of the one within 5.5 Å that has the largest initial-state shift, against its own site in the perfect crystal (or, if it's on none, the mean of the sites), in eV", "methods_and_checks": ["Each is a ΔSCF shift in VASP, with a whole core hole, on r²SCAN's structure in a cell of 216 sites, and is positive for a higher binding energy. A small v is a vacancy. This method missed its lab check: r²SCAN's shifts of hosts' atoms were a mean 56% off those measured for the same bonds at surfaces, at interfaces and in films, mostly too large at charged defects and too small at neutral ones, and its shifts of guests were 89% off. That of Si–H in silicon had the wrong sign, and no metal's line was checked. With one k-point, atoms that should be alike beside a deep defect in silicon can differ in their places and shifts, and the most shifted of them is the one given. This host's narrow gap probably gives it the same error."], "members": [{"member": "C_As–Si_Ga(0)", "note": "The Ga is on or near a site of its own, 2.1 Å from the nearest part of the defect, and has 1 C at 2.10 Å and 3 As at 2.50 to 2.53 Å.", "r²SCAN": 0.03, "HSE06": 0.04, "PBEsol": 0.02}, {"member": "N_As–Si_Ga(-1)", "note": "The Ga is on or near a site of its own, 2.0 Å from the nearest part of the defect, and has 1 N at 1.96 Å and 3 As at 2.44 to 2.54 Å.", "r²SCAN": -0.1, "HSE06": -0.1, "PBEsol": -0.11}, {"member": "O_As–Si_Ga(+2)", "note": "The Ga is on or near a site of its own, 2.0 Å from the nearest part of the defect, and has 1 O at 1.99 Å and 3 As at 2.45 to 2.56 Å. r²SCAN gives the Ga with one O at GaAs's neutral interstitial O a 2p shift of −0.21 eV, but the 3d shifts measured at oxidised GaAs have the other sign, at +0.45 and +1.0 eV (Landgren 1984, 10.1116/1.582823). That isn't in the lab check's score, as the number of O on those Ga is unsure.", "r²SCAN": 0.8, "HSE06": 0.84, "PBEsol": 0.72}, {"member": "O_As–Si_Ga(0)", "note": "The Ga is on or near a site of its own, 2.0 Å from the nearest part of the defect, and has 1 O at 1.97 Å and 3 As at 2.43 to 2.58 Å. r²SCAN gives the Ga with one O at GaAs's neutral interstitial O a 2p shift of −0.21 eV, but the 3d shifts measured at oxidised GaAs have the other sign, at +0.45 and +1.0 eV (Landgren 1984, 10.1116/1.582823). That isn't in the lab check's score, as the number of O on those Ga is unsure.", "r²SCAN": 0.39, "HSE06": 0.41, "PBEsol": 0.33}, {"member": "S_As–Si_Ga(0)", "note": "The Ga is on or near a site of its own, 2.3 Å from the nearest part of the defect, and has 1 S at 2.35 Å and 3 As at 2.43 to 2.45 Å.", "r²SCAN": 0.23, "HSE06": 0.23, "PBEsol": 0.2}], "agreement": {"margin": 0.1, "all methods": {"on_each_member's_sign": {"agree": 3, "disagree": 0, "too_close_to_tell": 2}, "on_each_pair's_order": {"agree": 10, "disagree": 0}}, "HSE06 against r²SCAN": {"on_each_member's_sign": {"agree": 3, "disagree": 0, "too_close_to_tell": 2}, "on_each_pair's_order": {"agree": 10, "disagree": 0}, "mean_difference": 0.014, "mean_absolute_difference_as_percent_of_the_mean_size": 4.5, "mean_absolute_difference_in_changes_between_members_as_percent_of_their_mean_size": 4.6}, "PBEsol against r²SCAN": {"on_each_member's_sign": {"agree": 3, "disagree": 0, "too_close_to_tell": 2}, "on_each_pair's_order": {"agree": 10, "disagree": 0}, "mean_difference": -0.038, "mean_absolute_difference_as_percent_of_the_mean_size": 12.3, "mean_absolute_difference_in_changes_between_members_as_percent_of_their_mean_size": 8.8}}}]}